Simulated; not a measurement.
{"title": "Selective deposition: binding and first reactions of MoCl₅ [molybdenum pentachloride] on bare Ta(110)", "notation": "A star marks what is bound to the surface.", "series": [{"series": "Selective deposition: MoCl₅ [molybdenum pentachloride] on each surface", "what_changes": "the surface"}, {"series": "Selective deposition: each precursor on bare Ta(110)", "what_changes": "the precursor"}], "method": {"slab": "The slab was cut from the bulk crystal, with 4 atomic layers. The lowest 2 are held at the bulk's places. For this record DFT relaxed all but the 32 held atoms of the slab's 64 (Ta₆₄), in a periodic cell of 11.41 by 11.41 Å at 109° (1.23 nm²) that is 25 Å high.", "dft": "Plane-wave PAW DFT, with a cutoff of 510 eV (around which the plane waves fade out), a 3×3 mesh of k-points shifted from Γ by 0.5 and 0.5 of a step, Gaussian smearing of 0.2 eV and a dipole correction. Each gas is one molecule in a box, at the same cutoff. Structures were converged on r²SCAN+rVV10's own forces, to 0.03 eV/Å unless a doubt says otherwise, by our optimiser, in which a learned potential only chooses the next point. Each energy is then a single point with a search for lower electronic states, magnetic ones included. The values in optB88-vdW, rev-vdW-DF2 and RPBE are such single points on r²SCAN+rVV10's structures, and not those methods' own minima or saddles. RPBE has no dispersion term, so can put a state that dispersion binds, as it does a large adsorbed molecule, far too high.", "search_for_poses": "Poses of the whole molecule were proposed by the learned potential PET-MAD-S 1.6.0 and another learned potential, from 208 starts and by brief heating. DFT relaxed 9 of the lowest. The bound state is the lowest that stayed whole, of those and of the reactions' own starts, and a lower one may exist.", "search_for_reactions": "The sorts of reaction were chosen by rule, from the molecule's groups and the face's sites. Each was searched with the potential PET-MAD (PET-MAD-S 1.6, learned from r²SCAN without spin), with D3(BJ) added, from many docked starts at a few sites of each kind and from the lowest poses, by climbing from half-made bonds and by driving them. DFT followed the likeliest paths of the likeliest sorts, going by their tops and by how firmly their products are held. A product is its own path's, and a lower one may lie at another site. No barrier was searched for between the gas, the bound state and a path's own start. A lower path, or another reaction altogether, may exist.", "warnings": "The optimiser's points go through the program's interface for dynamics, which can warn of a trajectory's energy whenever the search jumps to an unrelated structure. A real change of electronic state at a given structure shows against its single point, and is then listed as a doubt.", "states": "All of these are r²SCAN+rVV10's, unless a key names another method. An atom's number is its place in the cell, and a bonded neighbour is any atom within about 1.3 times the sum of the covalent radii, which at a saddle can be a mere contact. Energies count from the surface before the step, with any arriving gas far away. An imaginary wavenumber is from DFT's curvature along a direction that the optimiser's model gave, so its size is a lower limit. Atoms' moments are Hirshfeld's. Where a molecule has no bound empty level, its LUMO is a state of its box. A d band's centre is taken from 10 eV below the Fermi level to 5 eV above. The dipole is the whole cell's, and is positive where its positive end is on top. Positions are those of the molecule and the atoms that hold it, with the vacuum along +z."}, "known_errors": ["This method's transition states missed our check against measurements: r²SCAN+rVV10 put 18 of 19, mostly of small molecules on silicon and metals, lower against the gas than experiments do, and was off by 0.38 eV on average (76% of their mean size, or 3.7 decades in a rate at 250 °C), and rev-vdW-DF2 by 0.30 eV (59%). A second check judged r²SCAN+rVV10's mean errors by pass marks that we fixed beforehand. Its measurements are mostly of small molecules, and its desorptions mostly of weakly bound ones, near 200 K. The 55 free-energy barriers to desorption from metals were 22% off, mostly too high, which passes, but is no better than guessing one value for all (rev-vdW-DF2 was 30% off, mostly too low, and misses). Without Au and Ag r²SCAN+rVV10's error is 32%, which would miss. The 31 on bare oxides and graphite were 18% off, which passes (rev-vdW-DF2 was 29% off, and misses). The 20 prefactors of desorption were 1.5 decades off, mostly too high, which only just passes, but is no better than guessing one value for all. The 16 free-energy barriers to a first reaction on metals were 26% off, mostly too low, which misses (rev-vdW-DF2 was 26% off, mostly too low, and misses). The 14 free-energy barriers to a layer's decomposition on metals were 51% off, mostly too high, which misses, and is no better than guessing one value for all (rev-vdW-DF2 was 50% off, and misses). The worst was four times too high, in a perfect layer that left its fragments no free site, and 3 more layers gave no value. The 10 chances that a precursor reacts at a collision were 4.2 decades off, too high in 8, which misses, and is no better than guessing one value for all (rev-vdW-DF2 was 4.0 decades off, too high in 8, and misses). About half of those references are our estimates from the dose that saturates a face, whereas the calculation is for its best site. The 12 chances that H₂ or CH₄ reacts at a collision with a metal were 1.6 decades off, too high in 12, which passes (rev-vdW-DF2 was 1.0 decades off, too high in 10, and passes). The 43 full layers' densities were 27% off, which misses. On metals the outcome was right for 42 of 43 molecules that react on heating, and 18 of 27 that leave whole, which misses. Another 5 of its slowest cases hadn't ended. No rate was checked for a precursor of Mo, Ru or Hf, on a native oxide, or for any precursor on a layer.", "In r²SCAN+rVV10, 39 bound states moved by 0.02 eV on average (1% of the binding), and by 0.2 eV at most. The tops of 34 fastest reactions moved by 0.11 eV (11% of the barrier): four were lower by 0.1 to 0.5 eV, and three were higher, the worst by 0.8 and 1.2 eV. Once a slower reaction's top fell by 0.5 eV, which made it the fastest. Both searches share their potentials and their rules for sites, so they can miss the same path.", "Outside the rates, energies are electronic ones, extrapolated to no smearing, with no zero-point, thermal or entropy terms and no spin–orbit coupling. They hold for this slab and coverage, and the slab's size wasn't varied for this case.", "The face is one ideal slab, without steps, defects or impurities other than any that its description names, and it carries one such molecule in each cell.", "These are calculated steps on ideal slabs, and no forecast of whether or where a film grows, even where the methods agree. A rule that we built on such steps called 22 of 50 published cases of selective deposition rightly (44%), where always saying “no selectivity” gets 25."], "doubts": ["Some of these results are doubtful; see the notes after them."], "binding": {"value": {"quantity": "adsorption energy, which is negative where it binds. With its sign turned it's the barrier to desorption, if none lies in the way of adsorption", "eV": {"r²SCAN+rVV10": -8.87, "optB88-vdW": -7.56, "rev-vdW-DF2": -7.77, "RPBE": -5.58}, "agreement": "The slab's 3 methods with dispersion agree on the sign, and span 1.31 eV, or 15% of r²SCAN+rVV10's value. RPBE, without dispersion, has the same sign as r²SCAN+rVV10."}, "relaxed_poses_above_the_lowest_in_r²SCAN+rVV10_eV": "0.00 (it reacted), 0.23 (it reacted), 0.79 (it reacted), 0.80 (it reacted), 1.15 (it reacted), 1.65, 1.65, 1.98 (it reacted), 1.98 (it reacted). These are the relaxations' own energies, before any search for a lower magnetic state.", "held_by": "4 bonds between its Mo and the face's Ta and 12 bonds between its Cl and the face's Ta", "shortest_distances_Å": {"its Mo to the face's Ta": 2.63, "its Cl to the face's Ta": 2.59}, "its_most_stretched_bond": "Mo–Cl, by 16%", "states": {"the surface alone": {"bonded_neighbours_Å": {"Ta58": "10 Ta at 2.78 to 3.30", "Ta63": "10 Ta at 2.78 to 3.29"}, "bader_charges_e": {"Ta58": -0.13, "Ta63": -0.13}, "work_function_eV": 4.98, "d_band_centres_from_the_fermi_level_eV": {"Ta58": 0.65, "Ta63": 0.65}, "dipole_e_Å": 0.04}, "the free molecule": {"bonded_neighbours_Å": {"Mo65": "Cl70 2.22, Cl69 2.24, Cl66 2.24, Cl68 2.31, Cl67 2.31"}, "bader_charges_e": {"Mo65": 2.08}, "moments_muB": {"molecule": 1.0, "Mo65": 0.79}, "homo_lumo_gap_eV": {"r²SCAN+rVV10": 0.49}}, "the bound molecule": {"bonded_neighbours_Å": {"Ta58": "Mo65 2.63, Cl69 2.73, Cl67 2.73, 10 Ta at 2.75 to 3.54", "Ta63": "Mo65 2.63, Cl68 2.73, Cl70 2.73, 10 Ta at 2.75 to 3.54", "Mo65": "Cl66 2.37, Cl69 2.57, Cl68 2.57, Cl67 2.57, Cl70 2.57, Ta63 2.63, Ta58 2.63, Ta59 2.97, Ta62 2.97"}, "bader_charges_e": {"Ta58": 0.31, "Ta63": 0.31, "Mo65": 0.66, "sum over the atoms from the gas": -2.7}, "work_function_eV": 5.25, "dipole_e_Å": -0.15}}, "vibrations": {"method": "r²SCAN+rVV10, harmonic, with imaginary wavenumbers written as negative", "moving_atoms": "Cl5Mo", "zero_point_energy_less_the_reactants_eV": 0.02, "wavenumbers_per_cm": [350, 232, 230, 224, 221, 211, 207, 200, 181, 168, 162, 154, 140, 140, 127, 107, 72, 57]}, "positions_Å": "Ta51 1.98 10.80 12.92; Ta54 -5.78 8.02 12.92; Ta57 -1.92 5.29 12.92; Ta58 -2.92 7.97 12.90; Ta59 -3.80 10.75 12.99; Ta62 -0.01 8.07 12.99; Ta63 -0.88 10.86 12.90; Ta64 -1.88 13.53 12.92; Mo65 -1.90 9.41 14.84; Cl66 -1.91 9.42 17.22; Cl67 -4.45 9.09 14.87; Cl68 0.64 9.74 14.87; Cl69 -1.36 6.91 14.88; Cl70 -2.45 11.92 14.87"}, "reactions": [{"sort": "scission of its Mo–Cl bond", "equation": "MoCl₅ → MoCl₄* + Cl*", "reacting_bonds": {"where_the_path's_search_began": "with the molecule's Mo brought to a Ta atom bonded to ten Ta, and its Cl to a Ta atom bonded to ten Ta", "bonds_to_break": ["Mo65–Cl66"], "pairs_that_the_search_drew_together": ["Mo65–Ta50", "Cl66–Ta62"]}, "outcome": "No barrier was found along this path. DFT followed it downhill to the reacted state. It starts 0.73 eV below the reactants apart, with the gas's nearest atom 3.8 Å from one of the surface's.", "doubts": ["Some of these results are doubtful; see the notes after them."], "values": [{"quantity": "reaction energy with all the products on the surface, from the reactants apart", "eV": {"r²SCAN+rVV10": -8.54, "optB88-vdW": -7.52, "rev-vdW-DF2": -7.64, "RPBE": -5.52}, "agreement": "The slab's 3 methods with dispersion agree on the sign, and span 1.02 eV, or 12% of r²SCAN+rVV10's value. RPBE, without dispersion, has the same sign as r²SCAN+rVV10."}], "states": [{"state": "the path's start", "is": "no minimum, but the point from which DFT's free relaxation began, as the potential's search placed it", "energy_eV": -0.73, "lengths_Å": {"Mo65–Cl66": 2.28, "Mo65–Ta50": 5.27, "Cl66–Ta62": 4.05}}, {"state": "the path's end", "is": "a minimum", "energy_eV": -8.54, "lengths_Å": {"Mo65–Cl66": 3.99, "Mo65–Ta50": 2.4, "Cl66–Ta62": 2.56}, "bonded_neighbours_Å": {"Ta50": "Mo65 2.40, 10 Ta at 2.72 to 3.27", "Ta62": "Cl66 2.56, 10 Ta at 2.76 to 3.36", "Mo65": "Cl69 2.33, Cl70 2.44, Cl68 2.52, Cl67 2.52, Ta50 2.40, Ta54 2.99, Ta49 2.99", "Cl66": "Ta63 2.50, Ta62 2.56, Ta51 2.56"}, "bader_charges_e": {"Ta50": 0.14, "Ta62": 0.11, "Mo65": 0.74, "Cl66": -0.71, "sum over the atoms from the gas": -2.63}, "work_function_eV": 4.97, "dipole_e_Å": 0.04, "other_bonds_since_the_reactants": "Ta49–Mo65, Ta49–Cl67, Ta49–Cl70, Ta51–Cl66, Ta53–Cl70, Ta54–Mo65, Ta54–Cl68, Ta54–Cl70 and 3 more formed"}], "positions_Å": {"the path's end": "Ta49 3.84 5.34 13.04; Ta50 2.83 8.08 12.74; Ta51 1.88 10.82 12.97; Ta53 6.79 5.29 12.87; Ta54 5.76 8.04 13.04; Ta55 4.70 10.75 13.00; Ta61 0.94 5.43 13.00; Ta62 -0.06 8.07 12.97; Ta63 -1.09 10.86 12.87; Mo65 3.53 7.59 14.98; Cl66 0.27 9.89 14.73; Cl67 2.33 5.38 15.16; Cl68 5.22 9.46 15.16; Cl69 2.27 8.49 16.72; Cl70 5.52 6.18 14.89"}, "notes_on_the_results": {"doubts": ["The program warned of the electronic state or energy of the path's start (density in vacuum)."]}}], "rates": {"about": "Rates are by transition-state theory, from each named method's energies on r²SCAN+rVV10's structures, with a value for each temperature. The spread is the range of the methods' logarithms. rev-vdW-DF2 and optB88-vdW are close kin, so their agreement shows little. Gases are ideal, with their translation, rigid rotation, symmetry number and spin. Calculated vibrations are r²SCAN+rVV10's harmonic ones, of the whole molecule and of the surface's light atoms that it engages. A small imaginary one counts as real, and any under 50 cm⁻¹ is raised to that. Every site is taken to cover 0.2 nm², to match the calculated one, to ignore its neighbours and to trap each molecule that strikes it while it's empty. Desorption follows from that by detailed balance. “At once” marks a constant over kT/h, about 10¹³ s⁻¹, where this theory fails and no spread is given. A reaction's rate is how fast an unreacted site is converted for good, if that were its only reaction. A product can fall back until its by-product leaves, or until a further step uses it up, which is assumed to take a second. Only the time that a site spends unreacted is counted, so a rate can exceed that step's. The rate includes the wait for a molecule, so it can't exceed the collisions, and methods that all reach that limit may still differ on the barrier. Tunnelling, other conformers and a weakly bound molecule's free gliding are left out, so the spread isn't the whole error. These are single steps on an ideal face, and not rates of growth.", "celsius": [150, 250, 350, 450], "gas_pressure_Pa": 10, "log10_collisions_with_a_site_per_second": [4.2, 4.1, 4.1, 4.1], "the_whole_molecule": {"vibrations": "calculated", "entropy_of_adsorption_J_per_mol_K_at_250_C_and_1_bar": -211, "desorption": {"log10_prefactor_per_second_at_250_C": 18.9, "arrhenius_activation_energy_eV_at_250_C": {"r²SCAN+rVV10": 8.77, "rev-vdW-DF2": 7.66, "optB88-vdW": 7.46}, "log10_rate_constant_per_second": {"r²SCAN+rVV10": [-85.5, -65.5, -52.0, -42.2], "rev-vdW-DF2": [-72.3, -54.9, -43.1, -34.5], "optB88-vdW": [-69.9, -52.9, -41.4, -33.1], "spread": [15.6, 12.6, 10.6, 9.1]}}, "log10_share_of_sites_taken_if_it_did_not_react": {"r²SCAN+rVV10": [0.0, 0.0, 0.0, 0.0], "rev-vdW-DF2": [0.0, 0.0, 0.0, 0.0], "optB88-vdW": [0.0, 0.0, 0.0, 0.0], "spread": [0.0, 0.0, 0.0, 0.0]}}, "reactions": [{"equation": "MoCl₅ → MoCl₄* + Cl*", "note": "No barrier was found on the path to its product. By r²SCAN+rVV10 at 150 °C its product mostly falls back, so its rate rests on the assumed further step, and would be higher if that is quicker, as when its parts move apart on the metal or one of them desorbs.", "vibrations": "calculated", "log10_rate_of_first_reaching_its_product_per_site_per_second": {"r²SCAN+rVV10": [4.2, 4.1, 4.1, 4.1], "rev-vdW-DF2": [4.2, 4.1, 4.1, 4.1], "optB88-vdW": [4.2, 4.1, 4.1, 4.1], "spread": [0.0, 0.0, 0.0, 0.0]}, "log10_rate_per_site_per_second": {"r²SCAN+rVV10": [-4.3, -3.5, -3.0, -2.7], "rev-vdW-DF2": [-1.9, -1.6, -1.4, -1.3], "optB88-vdW": [-0.9, -0.8, -0.7, -0.6], "spread": [3.4, 2.7, 2.3, 2.1]}}]}, "notes_on_the_results": {"doubts": ["The search for poses also met a reacted state (MoCl₅ → MoCl* + Cl* + Cl* + Cl* + Cl*) at about -10.5 eV in r²SCAN+rVV10, below the bound molecule and every product on the surface that is given. No path to it is given, so the molecule may be held more firmly than these values and rates suggest."]}, "run_times": ["placing of the adsorbate's starts, by geometry alone: 3 s on 4 vCPUs (Intel Xeon).", "relaxations with a learned potential, and not DFT, 2 runs (70 atoms): 1 to 29 s each on one shared H100.", "anneals by molecular dynamics, and relaxations with a learned potential, and not DFT, 2 runs (70 atoms): 39 to 54 s each on one shared H100.", "search for poses with the learned potential PET-MAD-S 1.6.0 and D3 (70 atoms): 445 s on 16 vCPUs (Intel Xeon).", "r²SCAN+rVV10 relaxation, with the learned potential PET-MAD choosing the steps (64 atoms): 200 s on 16 vCPUs (AMD EPYC).", "r²SCAN+rVV10 single point, with a search for lower electronic states (64 atoms): 1,213 s on 16 vCPUs (AMD EPYC).", "r²SCAN+rVV10 relaxation of a molecule in the DFT code, with the learned potential PET-MAD choosing the steps (6 atoms): 102 s on 8 vCPUs (AMD EPYC).", "r²SCAN+rVV10 single point of a molecule in the DFT code, with a search for lower electronic states (6 atoms): 49 s on 8 vCPUs (AMD EPYC).", "r²SCAN+rVV10 relaxation, with the learned potential PET-MAD choosing the steps, 9 runs (70 atoms): 1,375 to 4,425 s each on 32 vCPUs (AMD EPYC, Intel Xeon).", "r²SCAN+rVV10 single point, with a search for lower electronic states, 3 runs (70 atoms): 410 to 889 s each on 32 vCPUs (AMD EPYC).", "search for the step's paths with the learned potential PET-MAD and D3(BJ) (70 atoms): 1,410 s on 16 vCPUs (Intel Xeon).", "r²SCAN+rVV10 search for saddles and their ends in the DFT code, with the learned potential PET-MAD choosing the steps (70 atoms): 4,419 s on 32 vCPUs (AMD EPYC).", "rev-vdW-DF2 single point of a molecule in the DFT code, with a search for lower electronic states (6 atoms): 35 s on 8 vCPUs (AMD EPYC).", "optB88-vdW single point of a molecule in the DFT code, with a search for lower electronic states (6 atoms): 52 s on 8 vCPUs (AMD EPYC).", "RPBE single point of a molecule in the DFT code, with a search for lower electronic states (6 atoms): 34 s on 8 vCPUs (Intel Xeon).", "a run of the DFT code that needed more memory (64 atoms): 1,052 s on 16 vCPUs (Intel Xeon).", "rev-vdW-DF2 single point, with a search for lower electronic states (64 atoms): 291 s on 32 vCPUs (AMD EPYC).", "optB88-vdW single point, with a search for lower electronic states, 3 runs (64 to 70 atoms): 582 to 871 s each on 16 vCPUs (AMD EPYC, Intel Xeon).", "RPBE single point, with a search for lower electronic states, 3 runs (64 to 70 atoms): 777 to 1,462 s each on 16 vCPUs (AMD EPYC, Intel Xeon).", "rev-vdW-DF2 single point, with a search for lower electronic states, 2 runs (70 atoms): 801 to 952 s each on 16 vCPUs (AMD EPYC).", "r²SCAN+rVV10 force constants by finite differences in the DFT code, 2 runs (70 atoms): 8,109 to 8,900 s each on 16 vCPUs (Intel Xeon).", "r²SCAN+rVV10 force constants by finite differences in the DFT code (6 atoms): 429 s on 8 vCPUs (AMD EPYC)."]}